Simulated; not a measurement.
{"formula": "K2NaTlBr4", "space_group": "P2/m", "property": "refractive index and optical absorption", "method": {"name": "r²SCAN+rVV10 by independent particles, moved to HSE06's gap, without excitons, local fields, phonons or spin–orbit coupling", "program": "dft", "known_error": "In our tests on 54 crystals with direct gaps over 1.2 eV, it missed the refractive index measured below the gap by 3% on average, while Abbe numbers were about a quarter too high, and absorption near the edge was often only half the measured."}, "notes": ["If p, d or f levels of Tl form a band edge, spin–orbit coupling mixes them, which can shrink the spread between polarisations.", "The onsets share the error of HSE06's gap. In our tests on ten halides of Tl or Pb, HSE06 without spin–orbit coupling missed the measured gap by 0.3 eV on average, either way.", "In our tests on five halides of Tl or Pb, HSE06's gap with the coupling was 0.4 to 1.0 eV narrower than the measured one.", "Coordinates of k are in the reciprocal axes of the conventional cell.", "The remaining notes are on the crystal's structure and ground state.", "Without spin–orbit coupling, the gap in r²SCAN+rVV10 of a halide of Tl or Pb is typically about 10% too narrow.", "With spin–orbit coupling a gap in r²SCAN+rVV10 is usually too narrow, so it needn't be nearer the real one than the gap without."], "caution": "Some of these results are doubtful; see the notes after them.", "values": {"refractive_index_at_long_wavelengths": 1.78, "electronic_permittivity": 3.18, "refractive_index_at_589_nm": 1.83, "refractive_index_at_589_nm_by_polarisation": {"at 8° from a": 1.82, "along b": 1.82, "nearly perpendicular to the ab plane": 1.84}, "birefringence_at_long_wavelengths": 0.021, "birefringence_at_589_nm": 0.024, "abbe_number": 25, "onset_of_direct_absorption_at_1_per_μm_eV": 4.6, "onset_above_band_gap_eV": 0.2, "onset_of_direct_absorption_at_10_per_μm_eV": 5.09, "direct_absorption_at_589_nm_per_μm": 0, "efficiency_of_an_ideal_solar_cell_0.5_μm_thick_by_direct_absorption_percent": 0.0}, "structure": {"cell": {"a": 7.811, "b": 4.525, "c": 7.954, "beta": 109.21}, "sites": [["K", "1a", 0, 0, 0], ["K", "1f", 0, 0.5, 0.5], ["Na", "1e", 0.5, 0.5, 0], ["Tl", "1g", 0.5, 0, 0.5], ["Br", "2m", 0.2652, 0, 0.7697], ["Br", "2n", 0.2556, 0.5, 0.2341]], "relaxed_in": "r²SCAN+rVV10", "starting_structure": "a calculated one from the Alexandria database"}, "ground_state": {"method": "r²SCAN+rVV10", "program": "dft", "energy_above_hull_meV_per_atom": 31, "magnetic_order": "none"}, "notes_on_the_results": {"notes": ["Every transition is moved up by 0.50 eV, which makes the least direct gap 4.53 eV, as in HSE06. The band gap in HSE06 is 4.40 eV, and without phonons nothing is absorbed between the two.", "The transition across r²SCAN+rVV10's least direct gap, at the zone-boundary point k = (0.5, 0, 0), is allowed: its Kane energy 2|p|²/m is 1.15 eV, as a mean over polarisations.", "Some polarisation reaches 1 per μm at 4.54 eV, and at 4.97 eV all of them do, a spread of 0.44 eV. The first polarisation lies nearly perpendicular to the bc plane and the last along b, 90° apart.", "Up to 12 eV, the mean ε₂, smoothed by 0.1 eV, has peaks of 5.4 at 6.5 eV and 3.6 at 8.9 eV.", "Spin–orbit coupling, which is left out, narrows the least direct gap by 0.22 eV, and may move the onsets by as much."]}, "run_times": {"this_property": ["HSE06 single point with band energies (8 atoms, 16 k-points, bands at 3 k-points): 10 s on 16 vCPUs (Intel Xeon).", "r²SCAN+rVV10 single point with independent-particle optics (8 atoms, 54 k-points, 81 bands, k·p interpolation between the k-points): 56 s on 4 vCPUs (Intel Xeon).", "r²SCAN+rVV10 single point with independent-particle optics (8 atoms, 54 k-points, 1 k-point for the optics, 23 empty bands): 30 s on 4 vCPUs (Intel Xeon).", "Together these used 8.4 vCPU-minutes."]}}